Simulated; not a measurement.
{"formula": "C12H12F6N4Si", "space_group": "P-1", "property": "Bader charges", "method": {"name": "r²SCAN+rVV10, with Bader's analysis of the density", "program": "our DFT code", "known_error": "In our tests on over 100 crystals, our DFT code's and VASP's mean charges of an element differed by 0.01 e in the median, and by about 0.3 e at most, in perchlorates, where our DFT code's match a calculation with all the electrons."}, "notes": ["Sites are numbered by element in the order of the structure's list, and are given only where an element's atoms differ by 0.05 e or more.", "A Bader charge is not an oxidation state: in a salt it's usually smaller, and in an alloy it also counts how the atoms share the space.", "Our own script averages the atoms' charges, and gives any maximum of the density on a bond between two like atoms of a non-metal or metalloid to those atoms.", "The remaining notes are on the crystal's structure and ground state.", "In a crystal of molecules, the gap in r²SCAN+rVV10 was typically 35 to 45% narrower than by G₀W₀ in our tests."], "structure": {"cell": {"a": 6.392, "b": 6.799, "c": 8.633, "alpha": 86.41, "beta": 71.95, "gamma": 61.34}, "sites": [["Si", "1a", 0, 0, 0], ["C", "2i", 0.0528, 0.608, 0.6027], ["C", "2i", 0.1097, 0.4775, 0.3306], ["C", "2i", 0.1633, 0.5835, 0.4337], ["C", "2i", 0.3191, 0.8554, 0.4375], ["C", "2i", 0.4901, 0.9006, 0.3266], ["C", "2i", 0.5006, 0.611, 0.2166], ["N", "2i", 0.3277, 0.6737, 0.366], ["N", "2i", 0.4008, 0.2529, 0.8077], ["H", "2i", 0.0904, 0.6928, 0.6842], ["H", "2i", 0.1894, 0.4646, 0.1989], ["H", "2i", 0.1921, 0.9353, 0.5581], ["H", "2i", 0.2567, 0.2613, 0.9081], ["H", "2i", 0.4423, 0.5332, 0.8642], ["H", "2i", 0.4575, 0.9715, 0.6716], ["F", "2i", 0.0063, 0.2454, 0.0296], ["F", "2i", 0.0183, 0.0451, 0.8029], ["F", "2i", 0.3175, 0.8535, 0.9431]], "relaxed_in": "r²SCAN+rVV10", "starting_structure": "a measured one from the Crystallography Open Database"}, "values": {"mean_charges_e": {"Si": 3.41, "C": 0.37, "N": -1.36, "H": 0.23, "F": -0.87}, "charges_of_unlike_sites_e": {"C1": 0.01, "C2": 0.02, "C3": 0.32, "C4": 0.35, "C5": 0.45, "C6": 1.1, "H1": 0.12, "H2": 0.1, "H3": 0.19, "H4": 0.57, "H5": 0.24, "H6": 0.16}, "mean_basin_volumes_Å3": {"Si": 2.3, "C": 9.8, "N": 12.1, "H": 4.5, "F": 14.7}}, "ground_state": {"method": "r²SCAN+rVV10", "program": "our DFT code", "energy_above_hull_meV_per_atom": 191, "magnetic_order": "none"}, "run_times": {"this_property": ["Our DFT code, r²SCAN+rVV10 single point with Bader charges (35 atoms, 140 k-points): 25 s on 16 vCPUs (AMD EPYC)."]}}